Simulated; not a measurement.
{"formula": "Sr4RuO6", "space_group": "R-3c", "property": "Bader charges", "method": {"name": "r²SCAN, with Bader's analysis of the density", "program": "our DFT code", "known_error": "In our tests on over 100 crystals, our DFT code's and VASP's mean charges of an element differed by 0.01 e in the median, and by about 0.3 e at most, in perchlorates, where our DFT code's match a calculation with all the electrons."}, "notes": ["Sites are numbered by element in the order of the structure's list, and are given only where an element's atoms differ by 0.05 e or more.", "A Bader charge is not an oxidation state: in a salt it's usually smaller, and in an alloy it also counts how the atoms share the space.", "Our own script averages the atoms' charges, and gives any maximum of the density on a bond between two like atoms of a non-metal or metalloid to those atoms.", "The remaining notes are on the crystal's structure and ground state.", "r²SCAN can choose the wrong magnetic order, or give one to a crystal that really has none."], "caution": "The crystal's structure or ground state is in some doubt; see the notes after the results.", "values": {"mean_charges_e": {"Sr": 1.56, "Ru": 1.7, "O": -1.32}, "charges_of_unlike_sites_e": {"Sr1": 1.5, "Sr2": 1.58}, "mean_basin_volumes_Å3": {"Sr": 16.6, "Ru": 10.6, "O": 14.3}}, "structure": {"cell": {"a": 9.791, "c": 11.759}, "sites": [["Sr", "6a", 0, 0, 0.25], ["Sr", "18e", 0.3639, 0, 0.25], ["Ru", "6b", 0, 0, 0], ["O", "36f", 0.0275, 0.1842, 0.4018]], "relaxed_in": "r²SCAN", "starting_structure": "a calculated one from the Alexandria database"}, "ground_state": {"method": "r²SCAN", "program": "our DFT code", "energy_above_hull_meV_per_atom": 0, "magnetic_order": "antiferromagnetic"}, "notes_on_the_results": {"notes": ["The remaining notes are on the crystal's structure and ground state.", "Without a U, the gap in r²SCAN of a compound with moments on an open d shell can be several times too narrow.", "The ground state leaves out spin–orbit coupling, which is strong on Ru, and can change or remove the moments, and with them the order and any gap."]}, "run_times": {"this_property": ["Our DFT code, r²SCAN single point with Bader charges (22 atoms, 128 k-points, spin-polarised): 18 s on 16 vCPUs (AMD EPYC)."]}}